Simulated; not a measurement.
{"formula": "Ba3InAl2O8", "space_group": "C2/m", "property": "Bader charges", "method": {"name": "r²SCAN, with Bader's analysis of the density", "program": "our DFT code", "known_error": "In our tests on over 100 crystals, our DFT code's and VASP's mean charges of an element differed by 0.01 e in the median, and by about 0.3 e at most, in perchlorates, where our DFT code's match a calculation with all the electrons."}, "notes": ["Sites are numbered by element in the order of the structure's list, and are given only where an element's atoms differ by 0.05 e or more.", "A Bader charge is not an oxidation state: in a salt it's usually smaller, and in an alloy it also counts how the atoms share the space.", "Our own script averages the atoms' charges, and gives any maximum of the density on a bond between two like atoms of a non-metal or metalloid to those atoms.", "The remaining notes are on the crystal's structure and ground state.", "Where the moments lie on non-metals, the gap in r²SCAN can be far narrower than a hybrid functional's.", "r²SCAN can choose the wrong magnetic order, or give one to a crystal that really has none."], "caution": "The crystal's structure or ground state is in some doubt; see the notes after the results.", "values": {"mean_charges_e": {"Ba": 1.59, "In": 2.0, "Al": 2.54, "O": -1.48}, "charges_of_unlike_sites_e": {"Ba1": 1.63, "Ba2": 1.56, "O1": -1.55, "O2": -1.26, "O3": -1.55}, "mean_basin_volumes_Å3": {"Ba": 23.5, "In": 11.1, "Al": 3.5, "O": 15.6}}, "structure": {"cell": {"a": 10.044, "b": 5.758, "c": 7.405, "beta": 93.69}, "sites": [["Ba", "2a", 0, 0, 0], ["Ba", "4i", 0.3322, 0, 0.3339], ["In", "2c", 0, 0, 0.5], ["Al", "4i", 0.3415, 0, 0.7649], ["O", "4i", 0.1683, 0, 0.7114], ["O", "4i", 0.3811, 0, 0], ["O", "8j", 0.0915, 0.2537, 0.3353]], "relaxed_in": "r²SCAN", "starting_structure": "a calculated one from the Alexandria database"}, "ground_state": {"method": "r²SCAN", "program": "our DFT code", "energy_above_hull_meV_per_atom": 70, "magnetic_order": "ferromagnetic", "kind_of_order_is_decided_in_this_method": false}, "notes_on_the_results": {"notes": ["The remaining notes are on the crystal's structure and ground state.", "The crystal's relaxation began in space group P-3m1 with 14 atoms in the primitive cell, and didn't keep that symmetry.", "The magnetic order is undecided, since the lowest states are too close to rank with confidence.", "The gap depends on the order: in r²SCAN and on the same k-points, another state, with opposed spins and no net moment, has a gap that is 0.09 eV wider."]}, "run_times": {"this_property": ["Our DFT code, r²SCAN single point with Bader charges (28 atoms, 288 k-points, spin-polarised): 71 s on 16 vCPUs (AMD EPYC)."]}}